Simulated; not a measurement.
{"formula": "NiZr2Se6", "space_group": "C2/m", "property": "relaxed structure and formation energy", "method": {"name": "r²SCAN+rVV10", "program": "dft", "known_error": "On layered crystals in our tests, it missed measured formation enthalpies by 0.08 eV per atom and volumes by 1.9% on average. Its competing phases and elements may have used any of our builds. Put on one zero, their energies agreed within 0.13 meV per atom in nine of ten, but about one magnetic run in fifty ended in another state."}, "notes": ["A learned potential took the relaxation's first steps, and DFT finished it. No distortion of lower symmetry was looked for, except any that an order of spins or orbitals brings, so the crystal may be unstable against one.", "The hull is built from a list of measured and predicted phases of these elements, in the same method. Most of those were relaxed by a learned potential and then loosely by DFT, which in a few left the potential's cell as it was.", "In our tests the cohesive energies of 22 transition metals missed by 0.4 eV per atom on average, and a compound carries its elements' errors in proportion.", "The states at the Fermi level are averaged over about 0.1 eV.", "A label such as Se1 counts that element's sites, in the structure's order.", "Our list of phases has no other structure of this formula, so none was compared."], "structure": {"cell": {"a": 13.263, "b": 3.625, "c": 10.289, "beta": 122.1}, "sites": [["Ni", "2a", 0, 0, 0], ["Zr", "4i", 0.3224, 0, 0.7071], ["Se", "4i", -0.0007, 0, 0.2245], ["Se", "4i", 0.2021, 0, 0.1119], ["Se", "4i", 0.3503, 0, 0.457]], "relaxed_in": "r²SCAN+rVV10", "before_relaxation": {"source": "a calculated one from the Alexandria database", "space_group": "C2/m", "cell": {"a": 14.853, "b": 3.622, "c": 10.981, "beta": 126.68}, "sites": [["Ni", "2a", 0, 0, 0], ["Zr", "4i", 0.3235, 0, 0.7051], ["Se", "4i", 0.0102, 0, 0.2212], ["Se", "4i", 0.1909, 0, 0.1172], ["Se", "4i", 0.3443, 0, 0.4664]]}}, "values": {"formation_energy_eV_per_atom": -1.02, "energy_above_hull_meV_per_atom": 144, "cohesive_energy_eV_per_atom": 4.7, "band_gap_eV": 0.0, "states_at_fermi_level_per_eV_per_atom": 0.43, "unenhanced_sommerfeld_coefficient_mJ_per_K2_per_mol_of_atoms": 1.01, "density_g_per_cm3": 5.67, "volume_Å3_per_atom": 23.28, "magnetic_order": "none", "dimensions_of_bonding": 2, "is_polar": false, "nearest_neighbours_Å": {"Ni–Se": 2.29, "Zr–Se": 2.7}, "neighbours": {"Ni": "4 Se (2 at 2.29 and 2 at 2.31 Å) and 4 Zr at 3.22 Å [NiSe₄ square, angles 83 to 97°]", "Zr": "7 Se at 2.70 to 2.79 Å and 2 Ni at 3.22 Å", "Se1": "1 Ni at 2.31 Å and 2 Zr at 2.76 Å", "Se2": "1 Ni at 2.29 Å, 2 Zr at 2.74 Å and 2 Se at 3.01 and 3.05 Å", "Se3": "3 Zr (2 at 2.70 and 1 at 2.79 Å) and 1 Se at 3.01 Å"}, "shortest_distances_of_other_pairs_Å": {"Ni–Ni": 3.62, "Zr–Zr": 3.62}, "lowest_mixture_of_other_formulas": [{"formula": "ZrSe2", "space_group": "P-3m1", "share_of_atoms": 0.444, "formation_energy_eV_per_atom": -1.57, "structure_is_from": "the Materials Project"}, {"formula": "ZrSe3", "space_group": "P2_1/m", "share_of_atoms": 0.296, "formation_energy_eV_per_atom": -1.243, "structure_is_from": "the Materials Project"}, {"formula": "Ni3Se4", "space_group": "Fd-3m", "share_of_atoms": 0.259, "formation_energy_eV_per_atom": -0.378, "structure_is_from": "the Materials Project"}], "energy_above_that_mixture_meV_per_atom": 144}, "notes_on_the_results": {"notes": ["Through its 4 Se, Ni shares edges with 4 Zr. Through its 7 Se, Zr shares faces with 2 Zr, and edges with 2 Ni and 2 Zr.", "The strongest bonds, judged by their lengths, form layers, and the shortest contact between those is Se–Se at 3.58 Å.", "The formation energy is relative to ferromagnetic fcc Ni, ω-Zr (lower in r²SCAN+rVV10 than its usual form) and trigonal Se.", "No lower state came from starting with parallel or opposed spins."]}, "run_times": {"relaxation_and_ground_state": ["The learned potential PET-OMat, first guess at the structure, which DFT may not use (9 atoms): 13 s on 4 vCPUs (AMD EPYC).", "r²SCAN+rVV10 single point, 3 runs (9 atoms): from 12 s (48 k-points, spin-polarised) to 16 s (160 k-points, light settings) on 4 vCPUs (Intel Xeon), summing to 42 s.", "r²SCAN+rVV10 single point, 7 runs (spin-polarised, light settings): from 9 s (9 atoms, 144 k-points) to 40 s (18 atoms, 72 k-points) on 16 vCPUs, summing to 2.5 min.", "r²SCAN+rVV10 relaxation, 3 runs (9 atoms): from 17 s (450 k-points, 5 steps) to 27 s (180 k-points, 10 steps) on 16 vCPUs, summing to 62 s.", "r²SCAN+rVV10 single point with band energies (9 atoms, 216 k-points, bands at 315 k-points): 13 s on 16 vCPUs (AMD EPYC).", "Together these used 64 vCPU-minutes."]}}